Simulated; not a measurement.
{"formula": "Mg6Ga5Sn", "space_group": "Immm", "property": "optical response and colour of a metal", "method": {"name": "r²SCAN", "program": "dft", "known_error": "In our tests on 21 metals, its reflectance near 633 nm missed the measured one by 4 percentage points in the median, but by 19 to 28 in copper, TiN and AuAl₂, and in an earlier test by 38 in VN."}, "notes": ["The spectrum is that of independent particles, without local fields or spin–orbit coupling. The free electrons' damping isn't calculated, but taken as 0.1 eV. The transitions between bands are smeared by 0.1 eV, and their lifetimes, which would smooth peaks and dips, are left out.", "A reflectance is a flat surface's at normal incidence, and the colour is that of its mirror reflection in daylight. They and ε are means over polarisations. The film is free-standing and has that mean ε, and the sunlight is AM1.5G. The sphere is far smaller than the wavelength, and a value for a range is a mean over photon energy. The dip is the lowest clear local minimum from 390 to 750 nm, and its place is only rough.", "The lowest plasmon is taken as the first energy at which ε₁ rises through zero with an ε₂ under 2, or under 5 if that zero is sharp. The strongest peak of energy loss can lie far higher. Over 8 eV ε₁ often grazes zero, so the plasmon can be many eV wide, and another zero could have counted. Its energy hasn't been tested against measurement."], "values": {"unscreened_plasma_energy_of_free_electrons_eV": 9.28, "least_unscreened_plasma_energy_over_polarisations_eV": 8.5, "polarisation_of_plasmon_and_onset": "along c", "lowest_plasmon_eV": 13.17, "interband_onset_eV": null, "reflectance_percent": {"450 nm": 76, "550 nm": 70, "633 nm": 77, "650 nm": 76}, "permittivity_at_633_nm": {"ε1": -6.5, "ε2": 20}, "dip_in_reflectance": {"wavelength_nm": 720, "reflectance_percent": 66}, "interband_ε2": {"0.5 eV": 22, "0.75 eV": 7.5, "1 eV": 48, "1.25 eV": 20, "1.5 eV": 9.5, "2 eV": 23, "3 eV": 14, "5 eV": 2.1}, "plasmonic_quality_−ε1/ε2_at_633_nm": 0.33, "colour_CIELAB": {"L*": 88, "a*": 3, "b*": -2, "C*": 4}, "sunlight_absorbed_by_an_opaque_piece_percent": 17, "daylight_through_a_10_nm_film_percent": 16, "width_of_hyperbolic_range_eV": 0.18, "absorption_of_a_small_sphere_in_water_um2_per_um3": {"400 to 700 nm": 8.2, "700 to 1350 nm": 3.0}, "mean_interband_ε2_from_800_to_2500_nm": 20}, "structure": {"cell": {"a": 4.32, "b": 8.233, "c": 12.995}, "sites": [["Mg", "4g", 0, 0.2334, 0], ["Mg", "8l", 0, 0.258, 0.3312], ["Ga", "2b", 0, 0.5, 0.5], ["Ga", "4i", 0, 0, 0.1704], ["Ga", "4j", 0.5, 0, 0.3316], ["Sn", "2c", 0.5, 0.5, 0]], "relaxed_in": "r²SCAN", "starting_structure": "a calculated one from the Alexandria database"}, "ground_state": {"method": "r²SCAN", "program": "dft", "energy_above_hull_meV_per_atom": 78, "magnetic_order": "none"}, "notes_on_the_results": {"notes": ["The free electrons' plasma energy is 9.28 eV (9.6 along a, 8.5 along b and 9.7 along c). The plasmon is given for light polarised along c, where the crystal conducts best. With the transitions between bands, the lowest plasmon lies at 13.17 eV, where that polarisation's ε₁ rises through zero and ε₂, with the free electrons' part, is 0.08. By axis, the lowest plasmons are: none under 8 eV along a, 1.71 eV along b and none under 8 eV along c.", "Up to 8 eV, the mean ε₂ of the transitions between bands has local peaks of 50 at 1.0 eV and 22 at 2.2 eV. For light polarised along c, the ε₂ of the transitions between bands is already over 1 at 0.3 eV, the lowest energy that is looked at, so no onset is given. A clear window, in which it stays under 1 just above the plasmon, is looked for only where the plasmon lies under 5 eV.", "At 633 nm, by axis, ε is −22 + 9.9i along a, 25 + 40i along b and −23 + 9.6i along c. Depending on the polarisation, it reflects 85% along a, 60% along b and 86% along c, a contrast of 25 points by the unrounded values.", "Between 0.5 and 5 eV, a small sphere of it in water absorbs with its most prominent peak at 1.67 eV, where its cross-section for each volume is 24 μm² per μm³ and ε is −3.4 + 2.6i for the polarisation that absorbs most. By 5 eV that cross-section has risen further, to 62. The sphere's plasmon needs ε₁ near −3.5 and a small ε₂.", "From 1.74 eV to 1.92 eV the crystal is hyperbolic: ε₁ is negative for one polarisation and positive for another, and in both larger in size than ε₂. The loss matters least at 1.80 eV, where ε is −31 + 10i along a, 11 + 4.6i along b and −32 + 9.5i along c. Its lower end is set by the positive ε₁, and just beyond it ε is 2.3 + 2.8i along b. Its upper end is set by the positive ε₁, and just beyond it ε is 27 + 30i along b."]}, "run_times": {"this_property": ["r²SCAN single point with independent-particle optics (12 atoms, 300 k-points, 150-point k-mesh for the optics, 139 bands, k·p interpolation between the k-points): 2.1 min on 4 vCPUs (AMD EPYC)."]}}